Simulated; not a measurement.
{"formula": "K2YNpTe4", "space_group": "P2/m", "property": "refractive index and optical absorption", "method": {"name": "r²SCAN+rVV10 by independent particles, moved to HSE06's gap, without excitons, local fields, phonons or spin–orbit coupling", "program": "dft", "known_error": "We have no test on magnets, and in our tests on 54 other crystals with direct gaps over 1.2 eV, it missed the refractive index measured below the gap by 3% on average."}, "notes": ["In a magnet one shift for all transitions is crude, and those within an ion's own shell, which colour many such crystals, are missing. With Np, spin–orbit coupling could lower the edge by anything from almost nothing to about 1.2 eV, and no value from this spectrum is corrected for that. If p, d or f levels of Np and Te form a band edge, spin–orbit coupling mixes them, which can brighten a weak or forbidden transition, though not one that parity forbids, and can shrink the spread between polarisations. r²SCAN+rVV10 misplaces the f levels of Np, so the transitions from or to them are unreliable.", "Spin–orbit coupling, which is left out, splits a partly filled f shell, and may change the gap and this spectrum markedly.", "The onsets share the error of HSE06's gap. We have no test on such magnets, and in our tests on four magnetic dioxides of actinides HSE06 missed the measured gap by 0.3 eV on average.", "The remaining notes are on the crystal's structure and ground state.", "A partly filled 5f shell has several states in r²SCAN, and a calculation can end in one that is up to 0.1 eV per atom above the lowest, with another gap and another ranking of the magnetic orders.", "The ground state's moments on neptunium are the spins alone, without the orbital moments that spin–orbit coupling brings. The real moments on neptunium, and their order, may be quite different, or they may vanish.", "With moments on an open 5f shell, the gap in r²SCAN+rVV10 was typically one to two thirds of HSE06's in our tests, both without spin–orbit coupling, which may narrow them.", "With spin–orbit coupling a gap in r²SCAN+rVV10 is usually too narrow, so it needn't be nearer the real one than the gap without.", "r²SCAN+rVV10 can choose the wrong magnetic order, or give one to a crystal that really has none."], "caution": "Some of these results are doubtful; see the notes after them.", "values": {"refractive_index_at_long_wavelengths": 2.49, "electronic_permittivity": 6.2, "refractive_index_at_589_nm": 2.93, "refractive_index_at_589_nm_by_polarisation": {"nearly perpendicular to the ab plane": 2.59, "at 6° from a": 3.02, "along b": 3.16}, "birefringence_at_long_wavelengths": 0.233, "birefringence_at_589_nm": 0.576, "abbe_number": null, "onset_of_direct_absorption_at_1_per_μm_eV": 2.04, "onset_above_band_gap_eV": 0.23, "onset_of_direct_absorption_at_10_per_μm_eV": 2.54, "direct_absorption_at_589_nm_per_μm": 2.1, "efficiency_of_an_ideal_solar_cell_0.5_μm_thick_by_direct_absorption_percent": 21.1}, "structure": {"cell": {"a": 7.832, "b": 4.529, "c": 8.512, "beta": 107.94}, "sites": [["K", "1a", 0, 0, 0], ["K", "1e", 0.5, 0.5, 0], ["Y", "1f", 0, 0.5, 0.5], ["Np", "1g", 0.5, 0, 0.5], ["Te", "2m", 0.2323, 0, 0.7133], ["Te", "2n", 0.2561, 0.5, 0.2846]], "relaxed_in": "r²SCAN+rVV10", "starting_structure": "a calculated one from the Alexandria database"}, "ground_state": {"method": "r²SCAN+rVV10", "program": "dft", "energy_above_hull_meV_per_atom": 0, "magnetic_order": "antiferromagnetic", "kind_of_order_is_decided_in_this_method": false}, "notes_on_the_results": {"notes": ["Every transition is moved up by 0.59 eV, which makes the least direct gap 1.81 eV, as in HSE06. That is also its band gap, to within 0.02 eV.", "The transition across r²SCAN+rVV10's least direct gap is forbidden or nearly so: its Kane energy 2|p|²/m is under 0.01 eV. The first transition at that point whose mean Kane energy is 1 eV or more lies 1.02 eV higher.", "Some polarisation reaches 1 per μm at 1.89 eV, and at 2.22 eV all of them do, a spread of 0.33 eV. The first polarisation lies along b and the last at 7° from c, 90° apart.", "Up to 9 eV, the mean ε₂, smoothed by 0.1 eV, has peaks of 7.5 at 3.6 eV and 7.9 at 6.7 eV.", "Light of 589 nm lies above the direct gap, so the index there is the real part of a complex one, which we haven't tested and which can change fast with the wavelength. The mean index rises by 0.1434 from 656 to 486 nm, for an Abbe number of 13.5, which doesn't count, since the crystal absorbs at or near those wavelengths.", "Sunlight (AM1.5G) offers 19.6 mA/cm² above the band gap of 1.80 eV, of which a film 500 nm thick on a mirror, with no reflection at its front, absorbs 15.3. With only the radiative loss of a perfect absorber with that gap, a film's efficiency would be 21.1%.", "The remaining notes are on the crystal's structure and ground state.", "Its orders lie further apart than couplings of spins could put them, mostly by their fillings of the 5f orbitals, so the order is in doubt."]}, "run_times": {"this_property": ["HSE06 single point with band energies, 2 runs (16 atoms, 20 k-points, bands at 7 k-points, spin-polarised): 15 to 27 min each on 32 vCPUs (Intel Xeon).", "PBEsol+U single point, 3 runs (16 atoms, 6 k-points, spin-polarised): 16 s to 4.2 min each on 4 vCPUs (Intel Xeon), summing to 5.2 min.", "PBEsol+U search for the lowest filling of the orbitals (16 atoms, 6 k-points, spin-polarised, light settings): 95 s on 4 vCPUs (Intel Xeon).", "r²SCAN+rVV10 single point with independent-particle optics, 2 runs (16 atoms, 64 k-points, spin-polarised): 2.1 min (1 k-point for the optics, 62 empty bands) and 67 min (132 empty bands, k·p interpolation between the k-points) on 16 vCPUs (Intel Xeon).", "Together these used 41 vCPU-hours."]}}